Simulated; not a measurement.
{"formula": "Y2Zn3Al", "space_group": "Fmmm", "property": "electric field gradients and quadrupole couplings", "method": {"name": "r²SCAN", "program": "dft", "known_error": "In our tests on 74 crystals, 83 quadrupole couplings of various elements lay typically 10% from the measured ones, and within 25% four times in five, though small ones can be far off."}, "notes": ["The gradients are for atoms at rest. Vzz is the tensor's principal value of largest size. A coupling is the size of eQVzz/h, for the isotope's tabulated quadrupole moment Q (Stone, IAEA, INDC(NDS)-0833, 2021). A site's number counts its element's sites in the structure's order.", "The remaining notes are on the crystal's structure and ground state.", "The crystal lies 8 meV per atom above another structure of this formula, one built by analogy with a form of Ca₂Zn₃Ga, in space group Cm."], "caution": "Some of these results are doubtful; see the notes after them.", "values": {"sites": {"Y1": {"Vzz_1e21_V_per_m2": -3.49, "asymmetry": 0.22}, "Y2": {"Vzz_1e21_V_per_m2": -2.99, "asymmetry": 0.25}, "Zn1": {"Vzz_1e21_V_per_m2": 7.09, "asymmetry": 0.03, "isotope": "67Zn", "quadrupole_coupling_size_MHz": 20.9, "highest_NQR_line_MHz": 6.28}, "Zn2": {"Vzz_1e21_V_per_m2": 7.1, "asymmetry": 0.07, "isotope": "67Zn", "quadrupole_coupling_size_MHz": 20.9, "highest_NQR_line_MHz": 6.28}, "Al": {"Vzz_1e21_V_per_m2": 2.19, "asymmetry": 0.05, "Vzz_axis": "along a", "isotope": "27Al", "quadrupole_coupling_size_MHz": 7.77, "highest_NQR_line_MHz": 2.33}}}, "structure": {"cell": {"a": 7.216, "b": 8.852, "c": 15.312}, "sites": [["Y", "8f", 0.25, 0.25, 0.25], ["Y", "8g", 0.2432, 0, 0], ["Zn", "8i", 0, 0, 0.1663], ["Zn", "16m", 0, 0.2497, 0.4173], ["Al", "8i", 0, 0, 0.3344]], "relaxed_in": "r²SCAN", "starting_structure": "a calculated one from the Alexandria database"}, "ground_state": {"method": "r²SCAN", "program": "dft", "energy_above_hull_meV_per_atom": 8, "magnetic_order": "none"}, "notes_on_the_results": {"notes": ["By Löwdin's projections, Al's p orbital along the axis of Vzz holds 1.00 electrons, and the two across it 1.07 each on average. These counts move charge from anions to cations, so they compare only between sites with like neighbours, and to about 0.03 electron. In our tests an imbalance of under 0.2 electron followed the gradient poorly.", "At Y1, Y2, Zn1 and Zn2, a coarser mesh of k-points may change the gradient by up to a quarter, or by 0.04 × 10²¹ V/m² where it is small."]}, "run_times": {"this_property": ["r²SCAN single point with electric field gradients, 2 runs (12 atoms): 13 s (384 k-points) and 18 s (864 k-points) on 16 vCPUs (AMD EPYC).", "r²SCAN single point (12 atoms, 384 k-points): 12 s on 16 vCPUs (AMD EPYC).", "Together these used 11 vCPU-minutes."]}}